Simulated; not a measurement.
{"formula": "BaSr7Mn2Ti6O24", "space_group": "Amm2", "property": "orbital make-up of the electronic states", "method": {"name": "r²SCAN+U (U = 1.7 eV on Mn and 1.4 eV on Ti), with Löwdin's projections of the states", "program": "our DFT code", "known_error": "In our tests on eleven compounds of Cr to Ni, VASP's U, which acts on other orbitals than our DFT code's, gave the d states 1 to 9 points more of the valence edge, in one made the lowest empty state another band's, and moved the d states' centre up by up to 0.4 eV and the anion's p down by up to 0.6 in the five where those were compared, while another choice of orbitals often changes a share by 10 to 60% of itself."}, "notes": ["Our DFT code projects the states on free atoms' orbitals, made orthogonal by Löwdin's method, and our own script averages over energy, so counts and shares are approximate.", "A shell's centre is the mean energy of the middle 80% of its filled states, over all its element's atoms, and its marks are the means around their 10% and 90% points. Its count includes its share of the bonds, so a formally empty shell has one too.", "What a shell has below the lowest energy that is counted, as in the 2s bands of N, O and F, is left out, so its count can be short.", "Energies are from the valence-band top, and states are counted down to −12 eV, or −17 for Ba 5p. A shell may have gaps between its marks, so its centre is a mean and needn't be a level. Weight in a distant band can pull a mark far out, and the centre too.", "The U lowers the filled states of the shell that it acts on and raises the empty ones, so these figures depend on its size.", "The shares of the highest filled and the lowest empty state are means over any states that are degenerate with them. Those within 0.3 eV can differ, since a flatter band nearby can outweigh that state.", "The rest of the states lies in shells that aren't named, such as most elements' outer s, or in no orbital, as between the atoms. Most metals' empty p shells aren't projected on, so their neighbours' counts and shares take in part of that weight.", "The empty d shells of Ba and Sr are projected on for the shares, and not for the counts.", "The d shells of Ba and Sr are wide enough to take in part of the neighbours' states, so their weight in the filled states can be too high.", "These states are calculated without spin–orbit coupling, which would split Ba 5p.", "The remaining notes are on the crystal's structure and ground state.", "In our tests on oxides, the gap in r²SCAN with a U missed measured ones by 0.5 eV on average, and was about as often too wide as too narrow.", "r²SCAN+U can choose the wrong magnetic order, or give one to a crystal that really has none."], "structure": {"cell": {"a": 7.797, "b": 11.012, "c": 11.011}, "sites": [["Ba", "2a", 0, 0, 0.0005], ["Sr", "2a", 0, 0, 0.495], ["Sr", "2b", 0.5, 0, 0.0014], ["Sr", "2b", 0.5, 0, 0.4947], ["Sr", "4d", 0, 0.2466, 0.2474], ["Sr", "4e", 0.5, 0.2469, 0.2473], ["Mn", "4c", 0.2516, 0, 0.2486], ["Ti", "4c", 0.2512, 0, 0.7465], ["Ti", "8f", 0.2512, 0.2482, 0.4969], ["O", "2a", 0, 0, 0.2535], ["O", "2a", 0, 0, 0.7459], ["O", "2b", 0.5, 0, 0.2486], ["O", "2b", 0.5, 0, 0.7459], ["O", "4d", 0, 0.2468, 0.4973], ["O", "4e", 0.5, 0.2486, 0.4991], ["O", "8f", 0.252, 0.1222, 0.3715], ["O", "8f", 0.2502, 0.1249, 0.6221], ["O", "8f", 0.2529, 0.1242, 0.1275], ["O", "8f", 0.254, 0.1271, 0.8722]], "relaxed_in": "r²SCAN+U (U = 1.7 eV on Mn and 1.4 eV on Ti)", "starting_structure": "a calculated one from the Materials Project"}, "values": {"filled_shells": {"Ba 5p": {"electrons_per_atom": 5.9, "centre_eV": -10.1, "lower_mark_eV": -10.1, "upper_mark_eV": -7.7}, "Mn 3d": {"electrons_per_atom": 4.8, "centre_eV": -4.21, "lower_mark_eV": -5.2, "upper_mark_eV": -1.3}, "Ti 3d": {"electrons_per_atom": 1.9, "centre_eV": -3.38, "lower_mark_eV": -4.5, "upper_mark_eV": -1.7}, "O 2p": {"electrons_per_atom": 5.1, "centre_eV": -2.31, "lower_mark_eV": -4.4, "upper_mark_eV": -0.6}}, "shares_within_0.3_eV_of_the_valence_band_top_percent": {"O 2p": 97, "Sr 4d": 1, "the rest": 1}, "shares_within_0.3_eV_of_the_conduction_band_bottom_percent": {"Mn 3d": 68, "O 2p": 19, "Ti 3d": 3, "the rest": 9}, "shares_of_the_highest_filled_state_percent": {"O 2p": 99, "the rest": 1}, "shares_of_the_lowest_empty_state_percent": {"Mn 3d": 74, "O 2p": 12, "Ti 3d": 4, "the rest": 10}}, "ground_state": {"method": "r²SCAN+U", "program": "our DFT code", "energy_above_hull_meV_per_atom": 15, "magnetic_order": "antiferromagnetic"}, "notes_on_the_results": {"notes": ["The highest energy at which Ba 5p holds most of the states is −10.04 eV, and the next band begins 4.50 eV above that."]}, "run_times": {"this_property": ["Our DFT code, r²SCAN+U single point with density of states, 2 runs (80 atoms, 36 k-points, 175-point k-mesh for the density of states, spin-polarised): 24 to 25 min each on 16 vCPUs (AMD EPYC).", "Of these, the runs added for the analysis of the shells (methods run: r²SCAN+U) used 6.6 vCPU-hours.", "Of these, the runs added for the analysis of the band edges (methods run: r²SCAN+U) used 6.3 vCPU-hours.", "A calculation may also rest on runs that weren't added for it."]}}